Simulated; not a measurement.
{"material": "amorphous SiO₂/largely crystalline HfO₂ with an oxide layer of Rb", "family": "dipole layers between amorphous silica and largely crystalline hafnia", "design": {"dopant": "Rb", "codopant": null, "share": 50}, "added_cations_1e14_per_cm2": {"Rb": 7.26}, "method": "Learned potentials made this structure. NEP89 quenched the two films, and PET-MAD relaxed them, and then, with every mass set to 25 u, melted the middle of the stack at 5000 K, held it at 3200 K for 4.5 ps, cooled it to 1400 K in 9 ps and then to 100 K, and relaxed it. r²SCAN at 500 eV (PAW, Γ point, dipole correction) then relaxed it for up to 12 steps, towards 0.12 eV/Å. Atoms tagged 0 stayed where the potentials put them, and those tagged 2 moved as one body. The undoped stacks' and crystalline oxides' values were calculated beforehand in the DFT code, with the same PAW files. A threshold shift is the vacuum step of a blank, which is the same stack with a layer of HfO₂, less this stack's.", "check_against_measurements": "This method missed its check: for six elements, differences between mean shifts were 0.32 V off, where 0.25 was allowed and predicting no change gives 0.44. That supports a large change's direction, and not its size. The other quantities are unchecked. No measured shift was compared for Rb.", "limits": "There is no silicon channel, gate metal or fixed charge, and the layer was put at the interface by hand. The potentials have no explicit long-range electrostatics. PET-MAD's energies favour large dipoles more than r²SCAN's do, so it probably exaggerates differences between layers. The slab's free faces can set its gap. The melt's height is fixed by an assumed volume for each oxide, which the added thickness mostly repeats.", "note": "This is one small glass. Its step scatters from glass to glass by 0.6 to 1.2 V, depending on the layer, so only the mean of many is a prediction. A state's shares are as the DFT code divides it among the atoms, and another division would give other shares.", "zero_of_the_shifts": "The blank only adds HfO₂ to HfO₂, which should shift nothing, yet its vacuum step lies 0.26 ± 0.05 V from that of the stack with no layer, for an unknown cause. So the zero of these shifts is unsure by about that much, and those from the blank were mostly more negative than the measured ones.", "threshold_shift_of_all_cells_V": {"mean": -2.166, "standard_error": 0.126, "cells": 112, "mean_from_the_stack_with_no_layer": -1.906}, "r2SCAN": {"vacuum_step_hafnia_less_silica_eV": -1.86, "slab_gap_eV": 2.797, "highest_filled_state_shares": {"Si": 0.05, "O": 0.94, "Hf": 0.0, "Rb": 0.01}, "lowest_empty_state_shares": {"Si": 0.03, "O": 0.42, "Hf": 0.07, "Rb": 0.47}, "threshold_shift_V": 0.082, "largest_force_left_eV_per_angstrom": 0.114, "dopants": {"Rb": {"effective_coordination_number": 4.66, "oxygen_bond_angstrom": 2.811, "share_of_its_oxygens_on_Si": 0.53, "share_of_its_oxygens_on_Hf": 0.5}}, "Si_O_Si_bridges": 47, "oxygens_on_one_Si": 3, "O_O_bonds": 0}, "structure_from_the_learned_potentials": {"cell_angstrom": [10.5, 10.5, 30.0], "elements": "Si O O Si O O O O O O O O O O Si O O O O Si O Si O Si O O O Si O O Si O Si Si O O O O O Si O O Si Si Si Si Si O O O O O O Si Si O O O Si Si Si Si O O O O O O Si Si O O O O O Hf O O Hf Hf O O O Hf Hf O Hf O Hf O O Hf O O O O O O O O O O Hf Hf O Hf O Hf Hf Hf O O Hf O O O O O O O O Hf O O O O O O Hf O O Hf O Hf Hf O Hf O Hf Hf Hf O O O Rb Rb O Rb O Rb Rb Rb Rb Rb O O", "tags": "011000001100101101111111010100100110011011101011111001101100001100000110122221121212221222111222221221211121111121112211121121211222111122212122111111111111", "positions_angstrom": [[5.218, 5.362, 8.245], [9.234, 4.816, 12.98], [8.111, 3.743, 9.527], [4.324, 3.213, 6.356], [1.137, 1.319, 6.172], [6.629, 0.207, 6.374], [0.399, 10.289, 8.326], [4.559, 6.758, 7.686], [2.23, 5.356, 9.244], [2.877, 0.47, 13.131], [2.836, 3.386, 5.714], [2.194, 7.564, 6.902], [0.55, 8.758, 10.594], [7.838, 1.337, 8.492], [1.721, 3.884, 9.344], [9.491, 5.831, 10.435], [4.456, 1.588, 6.485], [8.851, 8.96, 9.868], [5.579, 6.68, 12.092], [9.322, 1.126, 12.28], [5.358, 5.289, 9.895], [4.535, 9.726, 9.62], [3.949, 0.143, 10.809], [6.54, 2.358, 12.214], [0.028, 6.51, 5.754], [9.413, 10.012, 12.403], [10.154, 7.907, 7.907], [10.03, 5.727, 11.989], [5.563, 3.87, 5.48], [4.366, 4.037, 7.779], [1.701, 1.546, 13.669], [4.326, 9.26, 6.533], [7.028, 4.199, 6.182], [9.436, 4.671, 9.308], [9.918, 7.358, 12.346], [3.38, 8.829, 8.898], [7.637, 2.713, 6.39], [5.558, 8.637, 10.264], [5.288, 1.474, 12.838], [1.472, 2.885, 6.451], [3.756, 4.878, 12.129], [7.597, 8.343, 12.02], [6.041, 8.25, 11.756], [0.607, 7.782, 6.584], [2.324, 4.066, 12.067], [0.201, 0.11, 6.705], [9.286, 8.653, 11.442], [6.175, 3.979, 12.238], [0.23, 1.592, 12.962], [7.933, 1.836, 12.946], [5.097, 9.301, 12.733], [1.792, 2.91, 8.042], [9.182, 0.542, 6.393], [5.241, 5.154, 11.511], [8.015, 2.16, 9.823], [9.522, 5.233, 7.803], [6.635, 1.939, 10.668], [2.332, 3.15, 10.746], [10.381, 8.952, 9.139], [7.81, 1.194, 6.89], [5.103, 0.162, 6.926], [3.623, 8.076, 7.473], [0.127, 3.684, 9.674], [9.223, 1.571, 10.732], [5.194, 0.178, 8.534], [0.514, 9.245, 5.87], [6.644, 5.122, 7.477], [0.252, 3.848, 5.978], [9.777, 5.136, 6.216], [4.306, 0.243, 12.37], [2.268, 3.077, 13.412], [8.309, 4.967, 5.494], [0.876, 2.653, 17.232], [5.422, 8.503, 22.695], [5.424, 5.784, 22.511], [1.926, 7.038, 24.093], [1.925, 5.785, 22.511], [3.805, 1.996, 20.158], [8.837, 5.563, 20.359], [5.42, 1.783, 24.084], [5.391, 10.262, 18.78], [3.671, 0.49, 24.449], [3.661, 9.957, 20.856], [7.172, 9.621, 22.981], [0.173, 4.376, 22.998], [1.92, 3.258, 22.702], [0.376, 0.741, 16.901], [7.169, 2.93, 24.518], [8.919, 1.783, 24.087], [8.922, 3.261, 22.706], [2.224, 7.678, 19.453], [0.169, 3.305, 18.986], [7.242, 1.733, 20.109], [7.172, 8.185, 24.515], [1.916, 0.535, 22.498], [8.926, 5.789, 22.517], [8.919, 0.536, 22.498], [1.924, 8.505, 22.694], [10.341, 6.94, 19.952], [0.17, 2.93, 24.52], [5.421, 0.532, 22.497], [5.009, 7.587, 19.326], [3.672, 4.373, 22.991], [2.154, 0.949, 20.517], [0.183, 4.577, 20.893], [3.632, 9.035, 18.738], [3.674, 8.187, 24.513], [1.82, 5.825, 20.319], [5.526, 5.648, 20.114], [8.922, 8.846, 16.663], [7.401, 6.868, 19.829], [1.937, 10.466, 18.764], [5.423, 7.037, 24.094], [5.468, 4.782, 18.446], [1.512, 1.05, 15.191], [0.373, 1.928, 20.474], [7.169, 0.488, 24.454], [3.676, 5.742, 24.466], [7.129, 9.806, 20.835], [3.631, 8.805, 16.881], [9.261, 0.155, 15.889], [3.673, 9.621, 22.977], [7.126, 4.563, 20.909], [9.409, 7.405, 15.59], [7.173, 5.742, 24.471], [8.852, 9.285, 18.939], [8.923, 8.508, 22.703], [0.187, 9.873, 20.844], [8.92, 0.61, 20.237], [5.423, 3.257, 22.699], [0.18, 5.742, 24.474], [1.919, 1.783, 24.085], [9.083, 4.422, 18.731], [5.471, 0.885, 20.466], [6.812, 8.632, 19.135], [3.655, 5.068, 20.794], [0.174, 9.623, 22.979], [0.168, 0.488, 24.454], [8.925, 7.04, 24.099], [0.434, 8.692, 19.271], [7.172, 4.375, 22.996], [0.376, 9.139, 17.301], [3.67, 2.931, 24.515], [0.177, 8.186, 24.513], [1.058, 8.637, 14.262], [5.467, 10.3, 15.619], [1.685, 4.65, 18.778], [3.555, 3.092, 17.611], [6.991, 8.486, 17.132], [2.639, 7.267, 10.983], [7.242, 2.859, 17.657], [0.133, 4.68, 15.308], [4.87, 6.532, 16.506], [7.517, 6.293, 14.129], [9.541, 1.352, 18.446], [1.165, 5.235, 12.166]]}, "structure_after_r2SCAN": {"cell_angstrom": [10.5, 10.5, 30.0], "elements": "Si O O Si O O O O O O O O O O Si O O O O Si O Si O Si O O O Si O O Si O Si Si O O O O O Si O O Si Si Si Si Si O O O O O O Si Si O O O Si Si Si Si O O O O O O Si Si O O O O O Hf O O Hf Hf O O O Hf Hf O Hf O Hf O O Hf O O O O O O O O O O Hf Hf O Hf O Hf Hf Hf O O Hf O O O O O O O O Hf O O O O O O Hf O O Hf O Hf Hf O Hf O Hf Hf Hf O O O Rb Rb O Rb O Rb Rb Rb Rb Rb O O", "tags": "011000001100101101111111010100100110011011101011111001101100001100000110122221121212221222111222221221211121111121112211121121211222111122212122111111111111", "positions_angstrom": [[5.218, 5.362, 8.245], [9.299, 4.936, 13.077], [8.121, 3.767, 9.521], [4.324, 3.213, 6.356], [1.137, 1.319, 6.172], [6.629, 0.207, 6.374], [0.399, 10.289, 8.326], [4.559, 6.758, 7.686], [2.258, 5.377, 9.236], [2.909, 0.601, 13.131], [2.836, 3.386, 5.714], [2.194, 7.564, 6.902], [0.552, 8.796, 10.598], [7.838, 1.337, 8.492], [1.738, 3.908, 9.325], [9.469, 5.849, 10.457], [4.456, 1.588, 6.485], [8.855, 8.989, 9.859], [5.609, 6.747, 12.102], [9.354, 1.2, 12.259], [5.383, 5.333, 9.889], [4.52, 9.745, 9.617], [3.931, 0.17, 10.803], [6.568, 2.424, 12.184], [0.028, 6.51, 5.754], [9.423, 10.084, 12.397], [10.154, 7.907, 7.907], [10.042, 5.797, 12.0], [5.563, 3.87, 5.48], [4.366, 4.037, 7.779], [1.746, 1.721, 13.619], [4.326, 9.26, 6.533], [7.028, 4.199, 6.182], [9.442, 4.698, 9.316], [9.912, 7.427, 12.345], [3.38, 8.829, 8.898], [7.637, 2.713, 6.39], [5.547, 8.677, 10.276], [5.311, 1.55, 12.812], [1.472, 2.885, 6.451], [3.778, 4.978, 12.091], [7.604, 8.426, 12.009], [6.047, 8.323, 11.763], [0.607, 7.782, 6.584], [2.347, 4.173, 12.001], [0.201, 0.11, 6.705], [9.297, 8.72, 11.437], [6.198, 4.042, 12.222], [0.292, 1.652, 12.889], [7.966, 1.923, 12.92], [5.105, 9.38, 12.74], [1.792, 2.91, 8.042], [9.182, 0.542, 6.393], [5.276, 5.226, 11.5], [8.015, 2.185, 9.803], [9.522, 5.233, 7.803], [6.635, 1.975, 10.648], [2.365, 3.2, 10.722], [10.381, 8.952, 9.139], [7.81, 1.194, 6.89], [5.103, 0.162, 6.926], [3.623, 8.076, 7.473], [0.149, 3.732, 9.681], [9.233, 1.608, 10.706], [5.194, 0.178, 8.534], [0.514, 9.245, 5.87], [6.644, 5.122, 7.477], [0.252, 3.848, 5.978], [9.777, 5.136, 6.216], [4.318, 0.32, 12.352], [2.308, 3.234, 13.365], [8.309, 4.967, 5.494], [0.922, 3.174, 17.125], [5.433, 9.141, 22.576], [5.434, 6.422, 22.392], [1.937, 7.677, 23.973], [1.936, 6.423, 22.392], [3.799, 2.574, 19.999], [8.846, 6.144, 20.226], [5.431, 2.421, 23.965], [5.381, 10.829, 18.656], [3.682, 1.128, 24.33], [3.676, 10.56, 20.738], [7.182, 10.259, 22.862], [0.184, 5.014, 22.879], [1.931, 3.896, 22.583], [0.419, 1.241, 16.845], [7.18, 3.568, 24.399], [8.93, 2.421, 23.967], [8.933, 3.9, 22.586], [2.229, 8.262, 19.389], [0.189, 3.893, 18.853], [7.233, 2.323, 19.95], [7.182, 8.823, 24.395], [1.927, 1.173, 22.378], [8.937, 6.428, 22.398], [8.93, 1.174, 22.378], [1.935, 9.143, 22.575], [10.347, 7.52, 19.852], [0.181, 3.568, 24.401], [5.432, 1.17, 22.377], [5.028, 8.164, 19.229], [3.683, 5.011, 22.872], [2.155, 1.524, 20.384], [0.194, 5.163, 20.763], [3.638, 9.582, 18.633], [3.685, 8.825, 24.394], [1.825, 6.406, 20.193], [5.544, 6.242, 19.989], [8.924, 9.388, 16.56], [7.424, 7.457, 19.701], [1.931, 11.018, 18.629], [5.434, 7.675, 23.974], [5.506, 5.378, 18.319], [1.578, 1.351, 15.17], [0.422, 2.547, 20.351], [7.18, 1.127, 24.334], [3.686, 6.38, 24.346], [7.12, 10.42, 20.722], [3.621, 9.3, 16.789], [9.292, 0.696, 15.815], [3.684, 10.26, 22.858], [7.141, 5.166, 20.794], [9.384, 7.906, 15.523], [7.184, 6.38, 24.352], [8.85, 9.887, 18.842], [8.934, 9.146, 22.584], [0.21, 10.491, 20.728], [8.909, 1.202, 20.112], [5.434, 3.895, 22.58], [0.191, 6.381, 24.355], [1.93, 2.421, 23.966], [9.106, 5.02, 18.584], [5.471, 1.471, 20.33], [6.823, 9.221, 19.031], [3.662, 5.656, 20.669], [0.185, 10.262, 22.86], [0.178, 1.126, 24.335], [8.936, 7.678, 23.98], [0.433, 9.26, 19.184], [7.183, 5.014, 22.877], [0.366, 9.632, 17.218], [3.681, 3.569, 24.395], [0.188, 8.824, 24.394], [1.062, 8.977, 14.201], [5.41, 10.851, 15.586], [1.681, 5.266, 18.62], [3.581, 3.696, 17.469], [6.983, 9.07, 17.045], [2.656, 7.323, 10.967], [7.3, 3.444, 17.453], [0.307, 5.309, 15.363], [5.008, 7.13, 16.347], [7.625, 6.541, 14.127], [9.546, 1.951, 18.353], [1.179, 5.324, 12.105]]}, "run_times": ["melt and quench of 2 cells with the learned potential PET-MAD, 64 runs (156 atoms): 2,021 to 5,232 s each on 4 vCPUs (AMD EPYC, Intel Xeon).", "r²SCAN relaxation, 121 runs (156 atoms): 140 to 1,164 s each on 16 vCPUs (AMD EPYC, Intel Xeon).", "HSE06 single point, 4 runs (156 atoms): 389 to 1,005 s each on 16 vCPUs (AMD EPYC, Intel Xeon)."]}